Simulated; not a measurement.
{"formula": "FeGaTeO6", "space_group": "P-31c", "property": "magnetocrystalline anisotropy and orbital moments", "method": {"name": "r²SCAN with spin–orbit coupling, in the projected form, by second variation, without the spins' canting", "program": "dft", "known_error": "On insulators with first-row d³ or high-spin d⁵ ions in our tests, it missed the measured anisotropy by up to 0.35 meV per magnetic atom. On eight of those in the DFT code, second variation missed by up to 0.13 meV, which was half of that crystal's measured value, and gave the wrong sign for one with a tiny anisotropy. r²SCAN has no unique form for spins that can tilt. On 60 random magnets with small cells, in the DFT code but with older PAW data and coarser k-meshes, the spin–orbit part in its multicollinear form, which we trust less, differed from the projected form's by a median of 21%, and had the other sign for 6."}, "notes": ["In the calculated order, spins are opposed in all of the Fe–Fe pairs at 4.39 Å and in none at 5.00 Å. The real crystal's pattern can be another.", "The anisotropy is for 0 K, and includes the dipolar energy. We haven't tested the orbital moments against measurements.", "The remaining notes are on the crystal's structure and ground state.", "In our tests on oxides, the gap in r²SCAN with a U missed measured ones by 0.5 eV on average, and was about as often too wide as too narrow.", "r²SCAN+U can choose the wrong magnetic order, or give one to a crystal that really has none."], "caution": "Some of these results are doubtful; see the notes after them.", "structure": {"cell": {"a": 5.005, "c": 8.782}, "sites": [["Fe", "2b", 0, 0, 0], ["Ga", "2c", "1/3", "2/3", 0.25], ["Te", "2d", "2/3", "1/3", 0.25], ["O", "12i", 0.0073, 0.3476, 0.6303]], "relaxed_in": "r²SCAN+U (U = 2.5 eV on Fe)", "starting_structure": "a calculated one from the Alexandria database"}, "values": {"anisotropy_constant_MJ_per_m3": -0.31, "anisotropy_energy_meV_per_magnetic_atom": -0.19, "easy_plane_at_right_angles_to": "c", "direction_is_clear_of_the_known_error": false, "orbital_moments_μB": {"spins along c": {"Fe": 0.015}, "spins along [1 −1 0]": {"Fe": 0.017}}}, "ground_state": {"method": "r²SCAN+U", "program": "dft", "energy_above_hull_meV_per_atom": 71, "magnetic_order": "antiferromagnetic"}, "notes_on_the_results": {"notes": ["Spin–orbit coupling is added to the collinear state by second variation. In r²SCAN the spin moments within atomic spheres are Fe ±4.01, O ±0.08 μB. This calculation leaves out the U, so its moments and gap differ from the ground state's. Without spin–orbit coupling, and on a rough k-mesh, the gap is about 1.9 eV.", "The spins come out lying in the plane at right angles to c. Along c they cost 0.186 meV per magnetic atom more, so K = −0.313 MJ/m³. In our tests on insulators semilocal functionals have missed by as much as this K, so which direction is easiest is in some doubt.", "In meV per magnetic atom, the energy along [1 −1 0] less that along c is made of −0.097 from spin–orbit coupling in second variation and −0.089 from the dipolar fields between the atoms (without a sample's shape). Half the change in each element's spin–orbit energy is Fe −0.068, Ga +0.001, Te −0.005, O −0.023. That splits what two elements cause together equally between them, and would add up to the first part if second order were exact.", "Orbital moments are means over a site's atoms, projected on orthogonalised (Löwdin) atomic orbitals, in second variation, and positive where parallel to the atom's spin.", "The dipolar part is summed over the spin density of the run without spin–orbit coupling. It leaves out each atom's field on itself, taking an atom to be all the points that lie nearest to it. With touching spheres as the atoms, it would be −0.088 meV per magnetic atom, in place of −0.089.", "In its projected form, r²SCAN sees the spin density only along the direction that is being tested, so a tilt of the spins away from that direction has no exchange field. Symmetry lets the spins cant when they lie along some of these directions. The projected form leaves out the energy of that canting, which can exceed the whole anisotropy, and reverse its sign. Second variation in the multicollinear form, which includes canting but can also give an ion a false anisotropy, above all one of spin ½, would make the whole energy along [1 −1 0] less that along c −0.217 meV per magnetic atom, in place of −0.186.", "The finest k-mesh has 600 points, with a smearing of 0.05 eV. The directions are compared by their free energies at that smearing. The PAW data and the cutoff, of 594 eV, are the defaults of the DFT code."]}, "run_times": {"this_property": ["r²SCAN single point (18 atoms, 75 k-points, spin-polarised): 20 s on 4 vCPUs (Intel Xeon).", "NumPy and SciPy, dipolar sum over the spin density: 19 s on 4 vCPUs (Intel Xeon).", "r²SCAN single point with force-theorem magnetic anisotropy, continued from the converged state, 2 runs (18 atoms, 75 k-points, 600-point k-mesh for the non-self-consistent bands, spin-polarised): 2.6 to 3.9 min each on 4 vCPUs (Intel Xeon).", "Together these used 29 vCPU-minutes."]}}